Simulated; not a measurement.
{"formula": "GaF3", "space_group": "R-3c", "property": "band gap under pressure", "method": {"name": "r²SCAN, from cells of slightly less and more volume with the shape and atoms relaxed, at 0 K", "program": "dft", "known_error": "In our tests of r²SCAN on nine mostly stiff crystals without moments, the gap's dE/d ln V was on average 1.0 eV from the measured one and its dE/dP 7 meV per GPa, though a soft crystal's error per GPa can be many times that."}, "notes": ["The remaining notes are on the crystal's structure and ground state.", "The gap of a halide in r²SCAN is typically 25 to 35% too narrow, by our tests."], "values": {"gap_slope_with_pressure_meV_per_GPa": 96.3, "gap_slope_with_log_volume_eV": -3.63, "least_direct_gap_slope_with_log_volume_eV": -4.26, "hydrostatic_bulk_modulus_GPa": 37.7}, "structure": {"cell": {"a": 4.936, "c": 13.1}, "sites": [["Ga", "6b", 0, 0, 0], ["F", "18e", 0.3805, 0, 0.25]], "relaxed_in": "r²SCAN", "starting_structure": "a measured one from the Crystallography Open Database"}, "measured": ["The measured bulk modulus is 28 GPa, by high-pressure x-ray diffraction (Jørgensen et al., 2017).", "A bulk modulus that is fitted to volumes under pressure depends on how fast the fit lets it rise with pressure, and can be off by several per cent. At room temperature it also tends to lie below its value at 0 K."], "ground_state": {"method": "r²SCAN", "program": "dft", "energy_above_hull_meV_per_atom": 0, "band_gap_eV": 6.22, "magnetic_order": "none"}, "notes_on_the_results": {"notes": ["With 2% less and more volume (steps of 0.02 in ln V), and the shape and atoms relaxed, the pressure changes by +0.81 and −0.70 GPa, which is a bulk modulus of 37.7 GPa. Each 1% of volume changes a by 0.51% and c by −0.02%.", "The r²SCAN gap changes by +69 meV when squeezed and by −76 meV when stretched, so dE/d ln V is −3.63 eV and dE/dP is 96.3 meV per GPa.", "The least direct gap changes by +83 meV when squeezed and by −88 meV when stretched, so its dE/d ln V is −4.26 eV and its dE/dP is 113.0 meV per GPa."]}, "run_times": {"this_property": ["r²SCAN relaxation in a fixed cell, 5 runs (8 atoms, 432 k-points): from 6 s (1 step) to 9 s (3 steps) on 4 vCPUs (AMD EPYC), summing to 38 s.", "r²SCAN single point with band energies, 3 runs (8 atoms, 100 k-points, bands at 34 k-points): 4 to 5 s each on 4 vCPUs (AMD EPYC), summing to 13 s.", "Together these used 3.4 vCPU-minutes."]}}